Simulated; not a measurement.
{"formula": "Sr2Mg12Pd7", "space_group": "P-6", "property": "Bader charges", "method": {"name": "r²SCAN, with Bader's analysis of the density", "program": "our DFT code", "known_error": "In our tests on over 100 crystals, our DFT code's and VASP's mean charges of an element differed by 0.01 e in the median, and by about 0.3 e at most, in perchlorates, where our DFT code's match a calculation with all the electrons."}, "notes": ["Sites are numbered by element in the order of the structure's list, and are given only where an element's atoms differ by 0.05 e or more.", "A Bader charge is not an oxidation state: in a salt it's usually smaller, and in an alloy it also counts how the atoms share the space.", "Our own script averages the atoms' charges, and gives any maximum of the density on a bond between two like atoms of a non-metal or metalloid to those atoms.", "Electrons between the atoms, as in an electride, count as an atom's unless the density has a maximum there."], "structure": {"cell": {"a": 10.858, "c": 4.209}, "sites": [["Sr", "1a", 0, 0, 0], ["Sr", "1d", "1/3", "2/3", 0.5], ["Mg", "3j", 0.1021, 0.3863, 0], ["Mg", "3j", 0.3908, 0.2099, 0], ["Mg", "3k", 0.0516, 0.7612, 0.5], ["Mg", "3k", 0.5451, 0.1187, 0.5], ["Pd", "1e", "2/3", "1/3", 0], ["Pd", "3j", 0.0652, 0.6133, 0], ["Pd", "3k", 0.2575, 0.0434, 0.5]], "relaxed_in": "r²SCAN", "starting_structure": "a calculated one from the Alexandria database"}, "values": {"mean_charges_e": {"Sr": 1.35, "Mg": 1.44, "Pd": -2.86}, "charges_of_unlike_sites_e": {"Mg1": 1.41, "Mg2": 1.46, "Mg3": 1.42, "Mg4": 1.49, "Pd1": -2.85, "Pd2": -2.8, "Pd3": -2.93}, "mean_basin_volumes_Å3": {"Sr": 20.3, "Mg": 7.5, "Pd": 42.6}}, "ground_state": {"method": "r²SCAN", "program": "our DFT code", "energy_above_hull_meV_per_atom": 21, "magnetic_order": "none"}, "run_times": {"this_property": ["Our DFT code, r²SCAN single point with Bader charges (21 atoms, 300 k-points): 45 s on 16 vCPUs (Intel Xeon)."]}}